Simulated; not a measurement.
{"formula": "Rb2InAlSe4", "space_group": "Fddd", "property": "Bader charges", "method": {"name": "r²SCAN+rVV10, with Bader's analysis of the density", "program": "our DFT code", "known_error": "In our tests on over 100 crystals, our DFT code's and VASP's mean charges of an element differed by 0.01 e in the median, and by about 0.3 e at most, in perchlorates, where our DFT code's match a calculation with all the electrons."}, "notes": ["A Bader charge is not an oxidation state: in a salt it's usually smaller, and in an alloy it also counts how the atoms share the space.", "Our own script averages the atoms' charges, and gives any maximum of the density on a bond between two like atoms of a non-metal or metalloid to those atoms.", "The remaining notes are on the crystal's structure and ground state.", "The gap in r²SCAN+rVV10 is typically 20 to 30% too narrow, by our tests."], "values": {"mean_charges_e": {"Rb": 0.84, "In": 1.05, "Al": 2.22, "Se": -1.24}, "mean_basin_volumes_Å3": {"Rb": 31.2, "In": 20.3, "Al": 6.2, "Se": 43.1}}, "structure": {"origin_choice": 2, "cell": {"a": 6.239, "b": 13.889, "c": 24.242}, "sites": [["Rb", "16g", 0.125, 0.125, 0.3055], ["In", "8a", 0.125, 0.125, 0.125], ["Al", "8b", 0.125, 0.125, 0.625], ["Se", "32h", 0.1053, 0.275, 0.819]], "relaxed_in": "r²SCAN+rVV10", "starting_structure": "a calculated one from the Alexandria database"}, "ground_state": {"method": "r²SCAN+rVV10", "program": "our DFT code", "energy_above_hull_meV_per_atom": 72, "magnetic_order": "none"}, "run_times": {"this_property": ["Our DFT code, r²SCAN+rVV10 single point with Bader charges (16 atoms, 80 k-points): 27 s on 16 vCPUs (Intel Xeon)."]}}